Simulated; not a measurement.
{"material": "amorphous SiO₂/largely crystalline HfO₂ with an oxide layer of 50% Ce and 50% Sr", "family": "dipole layers between amorphous silica and largely crystalline hafnia", "design": {"dopant": "Sr", "codopant": "Ce", "share": 50}, "added_cations_1e14_per_cm2": {"Ce": 3.63, "Sr": 3.63}, "method": "Learned potentials made this structure. NEP89 quenched the two films, and PET-MAD relaxed them, and then, with every mass set to 25 u, melted the middle of the stack at 5000 K, held it at 3200 K for 4.5 ps, cooled it to 1400 K in 9 ps and then to 100 K, and relaxed it. r²SCAN at 500 eV (PAW, Γ point, dipole correction) then relaxed it for up to 12 steps, towards 0.12 eV/Å. Atoms tagged 0 stayed where the potentials put them, and those tagged 2 moved as one body. The undoped stacks' and crystalline oxides' values were calculated beforehand in the DFT code, with the same PAW files. A threshold shift is the vacuum step of a blank, which is the same stack with a layer of HfO₂, less this stack's.", "check_against_measurements": "This method missed its check: for six elements, differences between mean shifts were 0.32 V off, where 0.25 was allowed and predicting no change gives 0.44. That supports a large change's direction, and not its size. The other quantities are unchecked. No measured shift was compared for Ce. Measured with Sr alone, in other stacks: the most negative of five caps of unknown dose (Kirsch et al., Applied Physics Letters, 2008), whose shifts were 0.25 to 0.6 V in size (Sivasubramani et al., VLSI Symposium 2007).", "limits": "There is no silicon channel, gate metal or fixed charge, and the layer was put at the interface by hand. The potentials have no explicit long-range electrostatics. PET-MAD's energies favour large dipoles more than r²SCAN's do, so it probably exaggerates differences between layers. The slab's free faces can set its gap. The melt's height is fixed by an assumed volume for each oxide, which the added thickness mostly repeats.", "note": "This is one small glass. Its step scatters from glass to glass by 0.6 to 1.2 V, depending on the layer, so only the mean of many is a prediction. A state's shares are as the DFT code divides it among the atoms, and another division would give other shares.", "zero_of_the_shifts": "The blank only adds HfO₂ to HfO₂, which should shift nothing, yet its vacuum step lies 0.26 ± 0.05 V from that of the stack with no layer, for an unknown cause. So the zero of these shifts is unsure by about that much, and those from the blank were mostly more negative than the measured ones.", "threshold_shift_of_all_cells_V": {"mean": -0.709, "standard_error": 0.071, "cells": 123, "mean_from_the_stack_with_no_layer": -0.44}, "r2SCAN": {"vacuum_step_hafnia_less_silica_eV": -1.926, "slab_gap_eV": 1.522, "highest_filled_state_shares": {"O": 0.92, "Si": 0.05, "Hf": 0.0, "Sr": 0.01, "Ce": 0.02}, "lowest_empty_state_shares": {"O": 0.04, "Si": 0.0, "Hf": 0.0, "Sr": 0.0, "Ce": 0.96}, "threshold_shift_V": 0.823, "largest_force_left_eV_per_angstrom": 0.522, "dopants": {"Ce": {"effective_coordination_number": 4.72, "oxygen_bond_angstrom": 2.187, "share_of_its_oxygens_on_Si": 0.61, "share_of_its_oxygens_on_Hf": 0.33}, "Sr": {"effective_coordination_number": 5.93, "oxygen_bond_angstrom": 2.576, "share_of_its_oxygens_on_Si": 0.68, "share_of_its_oxygens_on_Hf": 0.36}}, "Si_O_Si_bridges": 39, "oxygens_on_one_Si": 18, "O_O_bonds": 0}, "structure_from_the_learned_potentials": {"cell_angstrom": [10.5, 10.5, 29.0], "elements": "O Si O Si O O Si Si O Si O Si O O O O Si O O O O Si Si O O O Si O O O O O Si O O O O Si O O O O Si O O Si Si Si O O O Si O O Si O O O O O O Si Si O O O O O Si Si Si Si O O O O O Hf O Hf O Hf O O O O Hf O O O Hf O O O Hf Hf O O O O O Hf O O O Hf O O O O O Hf Hf Hf Hf Hf Hf O O Hf O O O O Hf Hf O Hf O O Hf O Hf O O O O Hf Hf Hf O O O O Sr Sr Sr Ce O Ce O O O Ce Ce O O O O O O O Sr O", "tags": "11000111100000111010100001100110101010001001010000001100100111111111110012121112111122121221121111122122122212211212212221221212222211112212121111111111111111111111", "positions_angstrom": [[5.718, 9.218, 16.628], [6.907, 2.417, 11.045], [5.775, 4.204, 5.357], [0.482, 7.724, 6.0], [7.397, 4.171, 7.367], [2.796, 3.652, 9.731], [5.549, 10.398, 10.6], [5.35, 9.44, 13.513], [6.712, 3.629, 12.069], [7.151, 4.893, 5.92], [1.87, 5.605, 8.235], [2.647, 4.184, 8.246], [4.549, 8.046, 6.258], [10.038, 4.964, 7.231], [6.925, 2.648, 9.446], [7.614, 5.261, 9.834], [6.523, 6.438, 9.594], [0.224, 9.252, 5.456], [7.575, 7.727, 9.605], [6.677, 8.81, 7.371], [5.637, 1.385, 11.257], [1.114, 0.074, 5.908], [10.056, 5.0, 5.6], [2.691, 8.866, 8.161], [0.391, 0.531, 7.276], [1.353, 4.313, 11.904], [2.68, 3.595, 11.334], [0.072, 7.45, 7.576], [1.223, 1.496, 5.127], [10.156, 5.943, 9.733], [0.33, 1.518, 11.847], [8.544, 4.627, 5.096], [2.881, 9.334, 9.698], [0.797, 4.043, 5.12], [2.003, 10.274, 12.976], [3.434, 2.932, 5.411], [6.882, 10.183, 9.705], [5.918, 7.465, 6.889], [4.088, 4.281, 7.51], [10.306, 6.548, 5.118], [3.204, 2.766, 17.339], [8.363, 1.619, 7.461], [0.286, 5.98, 8.256], [9.52, 3.559, 10.549], [2.669, 10.062, 5.962], [3.172, 3.617, 15.927], [9.507, 0.617, 8.084], [7.537, 9.067, 8.716], [5.611, 6.534, 8.181], [2.092, 7.518, 5.948], [8.942, 9.605, 8.189], [4.738, 3.371, 6.314], [8.223, 1.584, 11.538], [9.876, 1.193, 9.515], [7.131, 2.637, 7.851], [1.788, 3.089, 7.373], [8.939, 5.632, 12.154], [5.706, 2.26, 7.084], [6.842, 6.506, 5.952], [8.878, 4.967, 16.432], [4.304, 10.133, 9.646], [9.651, 1.981, 10.881], [7.945, 6.343, 16.441], [5.417, 9.378, 11.847], [2.825, 2.008, 11.732], [2.899, 8.004, 10.626], [8.66, 7.699, 16.913], [1.836, 10.416, 10.303], [1.752, 0.714, 11.748], [9.057, 5.11, 10.616], [1.808, 2.898, 5.736], [3.081, 8.616, 6.596], [0.319, 0.224, 18.092], [2.0, 9.011, 23.9], [9.066, 2.823, 19.988], [5.501, 9.009, 23.896], [7.479, 8.541, 19.197], [0.418, 6.732, 19.793], [10.44, 8.391, 18.918], [3.751, 2.612, 23.462], [2.083, 2.638, 19.777], [3.7, 1.386, 19.793], [6.921, 9.513, 13.919], [5.533, 1.859, 16.666], [3.754, 4.081, 22.071], [7.253, 4.08, 22.08], [5.457, 3.538, 17.61], [2.009, 6.568, 23.845], [2.274, 7.722, 19.581], [0.25, 4.084, 22.084], [7.25, 2.607, 23.467], [2.65, 2.832, 14.625], [5.563, 0.253, 20.284], [9.0, 6.567, 23.852], [3.8, 6.363, 19.804], [0.21, 1.514, 19.684], [7.267, 0.391, 18.208], [8.906, 5.716, 19.954], [1.986, 5.297, 20.251], [2.004, 3.76, 23.892], [7.255, 1.355, 21.881], [5.659, 9.536, 18.536], [3.759, 6.609, 21.886], [0.243, 1.358, 21.886], [3.804, 5.123, 18.259], [5.503, 5.198, 22.368], [0.248, 9.33, 22.086], [7.254, 6.608, 21.89], [7.314, 6.273, 14.927], [3.749, 9.329, 22.08], [8.999, 3.759, 23.9], [9.178, 4.204, 18.343], [1.919, 4.13, 18.382], [3.752, 7.86, 23.473], [1.84, 9.366, 18.451], [0.25, 7.863, 23.48], [9.001, 5.2, 22.376], [1.895, 0.149, 20.266], [5.502, 1.316, 23.832], [7.251, 7.86, 23.476], [3.75, 1.354, 21.88], [9.009, 0.275, 20.131], [7.253, 9.327, 22.082], [5.502, 6.565, 23.846], [8.956, 9.492, 17.994], [0.249, 2.612, 23.47], [5.25, 2.641, 19.443], [5.502, 10.443, 22.363], [0.253, 6.61, 21.894], [8.999, 9.011, 23.904], [1.999, 10.447, 22.369], [5.498, 3.757, 23.893], [7.042, 6.673, 19.61], [8.802, 10.335, 16.19], [5.581, 5.43, 20.307], [0.375, 5.5, 18.273], [1.999, 1.32, 23.837], [8.999, 10.447, 22.37], [7.332, 1.708, 19.742], [2.004, 5.2, 22.37], [5.099, 7.708, 19.159], [8.997, 1.316, 23.843], [0.202, 2.954, 18.068], [3.719, 10.386, 18.453], [4.804, 2.531, 13.412], [7.433, 7.497, 12.718], [2.349, 0.243, 15.195], [1.08, 4.7, 14.003], [5.642, 6.582, 10.935], [6.891, 0.453, 15.718], [4.776, 7.916, 13.748], [3.882, 4.438, 12.023], [7.103, 2.478, 14.586], [7.961, 4.15, 13.97], [3.705, 6.725, 12.074], [2.014, 4.732, 16.245], [4.644, 0.187, 14.219], [9.941, 3.512, 14.089], [7.383, 3.234, 18.196], [2.335, 8.768, 16.686], [6.872, 5.916, 17.699], [4.643, 4.306, 15.753], [3.96, 7.049, 15.945], [2.435, 6.314, 13.816]]}, "structure_after_r2SCAN": {"cell_angstrom": [10.5, 10.5, 29.0], "elements": "O Si O Si O O Si Si O Si O Si O O O O Si O O O O Si Si O O O Si O O O O O Si O O O O Si O O O O Si O O Si Si Si O O O Si O O Si O O O O O O Si Si O O O O O Si Si Si Si O O O O O Hf O Hf O Hf O O O O Hf O O O Hf O O O Hf Hf O O O O O Hf O O O Hf O O O O O Hf Hf Hf Hf Hf Hf O O Hf O O O O Hf Hf O Hf O O Hf O Hf O O O O Hf Hf Hf O O O O Sr Sr Sr Ce O Ce O O O Ce Ce O O O O O O O Sr O", "tags": "11000111100000111010100001100110101010001001010000001100100111111111110012121112111122121221121111122122122212211212212221221212222211112212121111111111111111111111", "positions_angstrom": [[5.064, 8.641, 16.471], [6.848, 2.399, 11.05], [5.775, 4.204, 5.357], [0.482, 7.724, 6.0], [7.397, 4.171, 7.367], [2.921, 3.609, 9.688], [5.543, 10.349, 10.559], [5.313, 9.036, 13.317], [6.634, 3.556, 12.149], [7.151, 4.893, 5.92], [1.87, 5.605, 8.235], [2.647, 4.184, 8.246], [4.549, 8.046, 6.258], [10.038, 4.964, 7.231], [6.91, 2.676, 9.459], [7.648, 5.301, 9.98], [6.507, 6.422, 9.594], [0.224, 9.252, 5.456], [7.514, 7.735, 9.621], [6.677, 8.81, 7.371], [5.63, 1.317, 11.267], [1.114, 0.074, 5.908], [10.056, 5.0, 5.6], [2.691, 8.866, 8.161], [0.391, 0.531, 7.276], [1.508, 4.459, 11.667], [2.75, 3.491, 11.28], [0.072, 7.45, 7.576], [1.223, 1.496, 5.127], [10.179, 5.957, 9.741], [0.293, 1.487, 11.879], [8.544, 4.627, 5.096], [2.837, 9.309, 9.711], [0.797, 4.043, 5.12], [2.022, 10.353, 13.121], [3.434, 2.932, 5.411], [6.848, 10.233, 9.615], [5.918, 7.465, 6.889], [4.088, 4.281, 7.51], [10.306, 6.548, 5.118], [2.343, 2.172, 16.7], [8.363, 1.619, 7.461], [0.286, 5.98, 8.256], [9.587, 3.532, 10.484], [2.669, 10.062, 5.962], [2.645, 3.367, 15.619], [9.507, 0.617, 8.084], [7.537, 9.067, 8.716], [5.611, 6.534, 8.181], [2.092, 7.518, 5.948], [8.942, 9.605, 8.189], [4.738, 3.371, 6.314], [8.213, 1.65, 11.57], [9.853, 1.146, 9.535], [7.131, 2.637, 7.851], [1.788, 3.089, 7.373], [9.168, 5.47, 12.228], [5.706, 2.26, 7.084], [6.842, 6.506, 5.952], [8.261, 4.106, 16.42], [4.228, 10.162, 9.689], [9.652, 1.964, 10.878], [7.264, 5.414, 16.491], [5.525, 9.233, 11.712], [2.787, 1.912, 11.625], [2.862, 7.938, 10.568], [7.778, 6.628, 17.428], [1.746, 10.296, 10.4], [1.706, 0.656, 11.818], [9.141, 5.08, 10.642], [1.808, 2.898, 5.736], [3.081, 8.616, 6.596], [-0.273, -0.544, 18.07], [1.451, 8.265, 23.788], [8.499, 2.025, 19.936], [4.951, 8.263, 23.784], [6.757, 7.876, 19.341], [-0.097, 5.916, 19.672], [9.903, 7.586, 18.821], [3.202, 1.866, 23.35], [1.589, 1.862, 19.482], [3.157, 0.622, 19.725], [6.802, 8.89, 13.927], [4.885, 1.239, 16.431], [3.204, 3.335, 21.959], [6.703, 3.334, 21.968], [4.952, 2.874, 17.488], [1.46, 5.822, 23.732], [1.749, 6.913, 19.356], [-0.3, 3.338, 21.972], [6.7, 1.861, 23.355], [2.284, 2.999, 14.122], [4.967, -0.534, 20.176], [8.45, 5.821, 23.74], [3.269, 5.537, 19.651], [-0.311, 0.762, 19.581], [6.626, -0.375, 18.128], [8.347, 4.928, 19.868], [1.441, 4.526, 20.13], [1.454, 3.014, 23.78], [6.705, 0.609, 21.768], [5.024, 8.763, 18.407], [3.209, 5.864, 21.774], [-0.307, 0.612, 21.774], [3.284, 4.095, 18.284], [4.954, 4.453, 22.256], [-0.302, 8.584, 21.974], [6.704, 5.862, 21.777], [6.87, 5.591, 14.935], [3.2, 8.583, 21.967], [8.449, 3.013, 23.788], [8.61, 3.377, 18.344], [1.336, 3.36, 18.081], [3.202, 7.115, 23.361], [1.268, 8.607, 18.304], [-0.299, 7.117, 23.368], [8.451, 4.454, 22.264], [1.365, -0.608, 20.163], [4.952, 0.57, 23.72], [6.701, 7.114, 23.364], [3.2, 0.609, 21.768], [8.443, -0.514, 20.023], [6.703, 8.581, 21.97], [4.952, 5.819, 23.734], [8.358, 8.725, 18.172], [-0.301, 1.866, 23.358], [4.709, 1.848, 19.29], [4.952, 9.697, 22.251], [-0.297, 5.864, 21.782], [8.449, 8.265, 23.792], [1.449, 9.701, 22.257], [4.948, 3.012, 23.781], [6.527, 5.939, 19.366], [8.251, 9.275, 16.319], [5.07, 4.75, 20.199], [-0.211, 4.692, 18.152], [1.449, 0.574, 23.725], [8.449, 9.701, 22.258], [6.716, 0.939, 19.639], [1.454, 4.454, 22.258], [4.491, 6.83, 18.692], [8.447, 0.571, 23.731], [-0.39, 2.155, 17.963], [3.139, 9.709, 18.298], [4.592, 2.207, 13.465], [7.15, 6.78, 12.791], [2.595, -0.204, 15.437], [0.776, 4.747, 13.694], [5.515, 6.444, 10.854], [6.525, -0.182, 15.709], [4.61, 7.567, 13.46], [3.994, 4.225, 12.009], [6.907, 1.802, 14.569], [7.878, 3.456, 14.061], [3.484, 6.425, 11.865], [1.631, 4.54, 16.119], [4.666, -0.214, 14.07], [9.891, 3.281, 14.105], [6.863, 2.345, 18.068], [1.84, 8.169, 16.545], [6.101, 4.839, 17.569], [4.212, 3.806, 15.705], [3.602, 6.619, 15.737], [2.224, 6.246, 13.673]]}, "run_times": ["melt and quench of 2 cells with the learned potential PET-MAD, 64 runs (164 atoms): 2,319 to 6,924 s each on 4 vCPUs (AMD EPYC, Intel Xeon).", "r²SCAN relaxation, 128 runs (164 atoms): 512 to 8,379 s each on 16 vCPUs (AMD EPYC, Intel Xeon).", "HSE06 single point, 4 runs (164 atoms): 915 to 1,430 s each on 16 vCPUs (Intel Xeon)."]}